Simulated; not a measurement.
{"formula": "LiBH4", "space_group": "Pnma", "property": "relaxed structure and ground state", "method": {"name": "r²SCAN+D3", "program": "dft", "in_general": "The crystal is relaxed with density functional theory in a plane-wave PAW code, using r²SCAN+D3, with spin. That is r²SCAN, a meta-GGA functional, with the D3(BJ) correction for dispersion forces. DFT starts from a learned potential's guess (PET-MAD or PET-OMat) where that lies near the starting structure, and from the starting structure too where the guess goes far. A few collinear magnetic orders are tried wherever a moment survives, and the relaxation keeps the starting symmetry unless such an order lowers it. All this is at 0 K, for perfectly ordered crystals, without zero-point energy, spin–orbit coupling or a Hubbard U. D3 adds an attraction between pairs of atoms, whose strength goes by their elements and their numbers of neighbours. It is used with Becke–Johnson damping and without its three-body term. D4 has one, but its pair terms differ too, since they depend on charges and have other fitted numbers. In the binding between layers, chains or molecules, that difference outweighed the triples in about half of 38 crystals that we compared. For some elements the pairs' strength can change abruptly with the number of neighbours, which put steps of up to 75 meV per atom in the energies of their measured crystals as we scaled the cells. Such steps turned up with Cr, Mn, Fe, Co, Ni, Ge, Mo, Tc, Ru, Pd, In, Sn, W, Re, Tl and Pb, though seldom with some of them."}, "structure": {"cell": {"a": 6.915, "b": 4.318, "c": 6.544}, "sites": [["Li", "4c", 0.1576, 0.25, 0.1124], ["B", "4c", 0.3016, 0.25, 0.4318], ["H", "4c", 0.3982, 0.25, 0.2756], ["H", "4c", 0.407, 0.25, 0.5808], ["H", "8d", 0.1971, 0.0237, 0.431]], "relaxed_in": "r²SCAN+D3", "starting_structure": "a calculated one from the Materials Project", "before_relaxation": {"space_group": "Pnma", "cell": {"a": 6.951, "b": 4.338, "c": 6.62}, "sites": [["Li", "4c", 0.1598, 0.25, 0.1091], ["B", "4c", 0.3035, 0.25, 0.4283], ["H", "4c", 0.3998, 0.25, 0.2741], ["H", "4c", 0.4082, 0.25, 0.5756], ["H", "8d", 0.199, 0.0253, 0.4274]]}}, "values": {"volume_Å3_per_atom": 8.14, "density_g_per_cm3": 0.74, "formation_energy_eV_per_atom": -0.382, "band_gap_eV": 7.47, "least_direct_gap_eV": 7.49, "magnetic_order": "none"}, "notes_on_the_results": {"notes": ["Relaxed LiBH₄: space group Pnma, 24 atoms in the primitive cell, 8.14 Å³ per atom, 0.74 g/cm³", "Neighbours: Li has 9 H at 1.94 to 2.32 Å. B has 4 H at 1.22 Å. H1 has 1 B at 1.22 Å and 2 Li at 1.94 and 1.98 Å. H2 has 1 B at 1.22 Å and 3 Li (1 at 2.15 and 2 at 2.21 Å). H3 has 1 B at 1.22 Å and 2 Li at 1.95 and 2.32 Å. The shortest Li–B distance is 2.32 Å and Li–Li 3.40 Å.", "Formation energy: −0.382 eV per atom, from bcc Li (space group Im-3m), α-rhombohedral B (space group R-3m) and H₂ molecules.", "Magnetism: no moments survive from a start with parallel spins.", "Band gap (r²SCAN+D3): 7.47 eV, indirect, from Γ to a point near k = (0, 0, 0.15). At their nearest, the two edges' k-points lie 0.14 Å⁻¹ apart. The least direct gap is 7.49 eV, at a point near k = (0, 0, 0.07). Here k is in the reciprocal axes of the conventional cell."]}, "run_times": {"this_calculation": ["r²SCAN+D3 single point, 2 runs (24 atoms): 7 s (192 k-points) and 8 s (48 k-points, spin-polarised) on 4 vCPUs (AMD EPYC).", "r²SCAN+D3 relaxation (24 atoms, 48 k-points, 9 steps): 6 s on 16 vCPUs (AMD EPYC).", "r²SCAN+D3 single point with band energies (24 atoms, 48 k-points, bands at 88 k-points): 4 s on 16 vCPUs (AMD EPYC).", "r²SCAN+D3 single point with band energies (24 atoms, 48 k-points, bands at 11 k-points): 4 s on 4 vCPUs (AMD EPYC).", "s-dftd3, D3 dispersion energies at several volumes (24 atoms): 1 s on 4 vCPUs (Intel Xeon).", "Together these used 4.0 vCPU-minutes."]}}